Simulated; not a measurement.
{"formula": "LaPt3P", "space_group": "I4mm", "property": "orbital make-up of the electronic states", "method": {"name": "r²SCAN, with Löwdin's projections of the states", "program": "our DFT code", "known_error": "In our tests on 61 crystals, our DFT code and VASP agreed within 0.05 eV on a centre and 1 point on a share nine times in ten, but another choice of orbitals often changes a share by 10 to 60% of itself, and typically moves a centre by 0.1 eV, or by 0.3 for an early metal's d and 0.7 for a metal's p."}, "notes": ["Our DFT code projects the states on free atoms' orbitals, made orthogonal by Löwdin's method, and our own script averages over energy, so counts and shares are approximate.", "A shell's centre is the mean energy of the middle 80% of its filled states, over all its element's atoms, and its marks are the means around their 10% and 90% points. Its count includes its share of the bonds, so a formally empty shell has one too.", "Energies are from the Fermi level, and states are counted down to −12 eV, or −17 for La 5d and P 3p. A shell may have gaps between its marks, so its centre is a mean and needn't be a level. Weight in a distant band can pull a mark far out, and the centre too.", "Densities of states are of both spins, and are converged to about 5%, except beside narrow peaks and in dips. Those at the Fermi level are averaged over about 0.1 eV, so beside a steep edge they take in its tail.", "The rest of the states lies in shells that aren't named, such as most elements' outer s, or in no orbital, as between the atoms. Most metals' empty p shells aren't projected on, so their neighbours' counts and shares take in part of that weight.", "The d shell of La is wide enough to take in part of the neighbours' states, so its weight in the filled states and at the Fermi level can be too high.", "The f shell of La is empty in the free atom, so its count is mixed in from other states, and its weight in the filled states and at the Fermi level depends much on the projection.", "These states are calculated without spin–orbit coupling, which would split Pt 5d."], "values": {"filled_shells": {"La 5d": {"electrons_per_atom": 2.1, "centre_eV": -3.39, "lower_mark_eV": -7.9, "upper_mark_eV": -0.4}, "La 4f": {"electrons_per_atom": 0.2, "centre_eV": -2.46, "lower_mark_eV": -5.3, "upper_mark_eV": -0.3}, "Pt 5d": {"electrons_per_atom": 8.8, "centre_eV": -3.76, "lower_mark_eV": -6.0, "upper_mark_eV": -1.8}, "P 3p": {"electrons_per_atom": 3.5, "centre_eV": -5.59, "lower_mark_eV": -7.6, "upper_mark_eV": -1.0}}, "states_at_the_fermi_level_per_eV_per_atom": 0.46, "mean_states_per_eV_per_atom_in_ranges_from_the_fermi_level": {"−1.5 to 0 eV": 0.4, "−0.3 to 0 eV": 0.55, "0 to 0.3 eV": 0.43, "0 to 1.5 eV": 0.45}, "shares_at_the_fermi_level_percent": {"Pt 5d": 45, "P 3p": 17, "La 5d": 16, "La 4f": 3, "the rest": 19}, "states_at_the_fermi_level_per_eV_per_atom_of_its_element": {"La 5d": 0.37, "La 4f": 0.072, "Pt 5d": 0.34, "P 3p": 0.4}}, "structure": {"cell": {"a": 4.082, "c": 11.003}, "sites": [["La", "2a", 0, 0, 0], ["Pt", "2a", 0, 0, 0.4205], ["Pt", "4b", 0, 0.5, 0.2407], ["P", "2a", 0, 0, 0.6294]], "relaxed_in": "r²SCAN", "starting_structure": "a calculated one from the Alexandria database"}, "ground_state": {"method": "r²SCAN", "program": "our DFT code", "energy_above_hull_meV_per_atom": 33, "magnetic_order": "none"}, "notes_on_the_results": {"notes": ["Within 1.5 eV of the Fermi level the density of states, per eV and atom and averaged over about 0.1 eV, is highest (0.77) at +0.85 eV. It stays above half of that from +0.63 to +1.23 eV. Within 1.5 eV of the Fermi level it is lowest (0.18) at −0.90 eV.", "The remaining notes are on the crystal's structure and ground state.", "The crystal lies 33 meV per atom above another structure of this formula, one from our own calculations in space group P4/nmm."]}, "run_times": {"this_property": ["Our DFT code, r²SCAN single point with density of states (5 atoms, 9×9×9 k-mesh, 17×17×17 k-mesh for the density of states): 64 s on 4 vCPUs (AMD EPYC)."]}}